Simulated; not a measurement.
{"formula": "Mg2PdO4", "space_group": "Cmmm", "property": "refractive index and optical absorption", "method": {"name": "r²SCAN by independent particles, moved to HSE06's gap, without excitons, local fields, phonons or spin–orbit coupling", "program": "dft", "known_error": "In our tests on 54 crystals with direct gaps over 1.2 eV, it missed the refractive index measured below the gap by 3% on average, while Abbe numbers were about a quarter too high, and absorption near the edge was often only half the measured."}, "notes": ["If this gap lies between the filled and the empty d levels of Pd, excitations within that shell can absorb light far below it.", "The onsets share the error of HSE06's gap. We have no test on such crystals, and in our tests on nine compounds of Pd, Pt or Ir without moments, none an oxide, fluoride or chloride, HSE06 missed the measured gap by 0.3 eV on average, either way.", "Coordinates of k are in the reciprocal axes of the conventional cell.", "The remaining notes are on the crystal's structure and ground state.", "In our tests on compounds of Rh, Ir, Pd, Pt or Au with oxygen or a halogen, the gap in r²SCAN was typically 30 to 50% narrower than HSE06's, which may itself be too wide."], "values": {"refractive_index_at_long_wavelengths": 2.17, "electronic_permittivity": 4.7, "refractive_index_at_589_nm": 2.26, "refractive_index_at_589_nm_by_polarisation": {"along a": 2.14, "along b": 2.23, "along c": 2.4}, "birefringence_at_long_wavelengths": 0.228, "birefringence_at_589_nm": 0.259, "abbe_number": 17, "onset_of_direct_absorption_at_1_per_μm_eV": 3.91, "onset_above_band_gap_eV": 0.5, "onset_of_direct_absorption_at_10_per_μm_eV": 4.08, "direct_absorption_at_589_nm_per_μm": 0, "efficiency_of_an_ideal_solar_cell_0.5_μm_thick_by_direct_absorption_percent": 0.1}, "structure": {"cell": {"a": 5.951, "b": 8.487, "c": 3.001}, "sites": [["Mg", "4e", 0.25, 0.25, 0], ["Pd", "2c", 0.5, 0, 0.5], ["O", "4g", 0.2777, 0, 0], ["O", "4j", 0, 0.2635, 0.5]], "relaxed_in": "r²SCAN", "starting_structure": "a guess, made by putting other elements into another crystal's structure, and relaxing or resizing it with learned potentials"}, "ground_state": {"method": "r²SCAN", "program": "dft", "energy_above_hull_meV_per_atom": 0, "magnetic_order": "none"}, "notes_on_the_results": {"notes": ["Every transition is moved up by 1.42 eV, which makes the least direct gap 3.41 eV, as in HSE06. That is also its band gap.", "The transition across r²SCAN's least direct gap, at the zone-boundary point k = (0, 1, 0), is forbidden or nearly so: its Kane energy 2|p|²/m is under 0.01 eV. The first transition at that point whose mean Kane energy is 1 eV or more lies 1.37 eV higher.", "Direct absorption that is under 1 per μm, but can still matter in a thick piece, begins at the least direct gap of 3.41 eV.", "The polarisations' onsets lie close together: their spread, from where one reaches 1 per μm to where all do, is 0.06 eV.", "Up to 10 eV, the mean ε₂, smoothed, has peaks of 10 at 5.4 eV, 8.7 at 6.2 eV and 1.8 at 8.5 eV."]}, "run_times": {"this_property": ["HSE06 single point with band energies (7 atoms, 128 k-points, bands at 2 k-points): 14 s on 16 vCPUs (AMD EPYC).", "r²SCAN single point with independent-particle optics, 2 runs (7 atoms, 224 k-points): 7 s (1 k-point for the optics, 16 empty bands) and 1.7 min (24 empty bands) on 4 vCPUs (AMD EPYC).", "Together these used 11 vCPU-minutes."]}}